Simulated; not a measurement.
{"step": "AlH2(iPr-amd)* → AlH(iPr-amd)* + H*", "abbreviations": {"iPr-amd": "N,N'-diisopropylacetamidinate, C8H17N2"}, "face": "NiAl(110)", "about": "Part of a network of reactions for the thermal atomic layer deposition of NiAl on itself. The slab was cut from the crystal at rev-vdW-DF2's lattice (a = 2.881 Å), and is 6.2 Å thick, with its lowest 50% of atoms held and Al and Ni outermost. In rev-vdW-DF2 it had the lowest surface energy of 8 endings of 5 low-index faces that aren't polar, each in its smallest cell, at chemical potentials midway between those of the film's equilibria with its two neighbouring solids. In rev-vdW-DF2's tests of this slab with Cl, CO and an adatom, a finer k-mesh than the energies' moved an energy of adsorption by up to 0.02 eV (1.2%), a wider cell (where the site was the same) by 0.01 eV (1.1%), and more held layers by 0.04 eV (2.9%), where the percentages are of those energies' mean size.", "method": "Plane-wave PAW DFT in our DFT code. rev-vdW-DF2 made the structures and vibrations, from starts that learned potentials proposed, and r²SCAN+rVV10, optB88-vdW and RPBE are single points on those structures. optB88-vdW is close kin to rev-vdW-DF2, so their agreement shows little, and RPBE has no dispersion, so it binds large fragments too weakly. A star marks what is adsorbed. Each fragment is alone in its cell on a clean face, where a film that grows is crowded and rough. Energies are electronic, with no zero-point energy unless they say so. The slab is Al56Ni56, with its lowest 56 atoms held, in a cell of 1.64 nm² by 25 Å, with a dipole correction. Its k-mesh is 2×2 shifted for structures and 3×3 for energies, which are extrapolated from a Gaussian smearing of 0.2 eV. Each energy had a search for lower electronic states. rev-vdW-DF2's also tested for a magnet, and the other methods have spin only where it found one. Wavenumbers are with the slab held still, so by the reduced mass the stretch of a bond to one of its atoms is too low, by up to about half where that atom is much the lighter. Reactants and products are each at their lowest found, and apart, from runs that aren't among those timed here. Free molecules and solids were relaxed in rev-vdW-DF2 too, in cells and meshes of their own, and each method has one cutoff for them and the slab. Atoms count as bonded within 1.22 times the sum of their covalent radii plus 0.1 Å, and hollows of different stacking aren't told apart.", "search": "The learned potential PET-MAD began 18 scans and 40 guesses with the bonds half made, and refined the lowest, which it also tried at 24 other places. Another learned potential climbed from 32 copies of the lowest tops. DFT tried 4 of the lowest paths, and a lower one may exist. Moves between sites and conformers are taken to be faster than the step. One calculator jumped between all these structures, which is the likely cause of any warning on its trajectory's energy.", "known_errors": ["Against 15 barriers of small molecules on Ru, Rh, Ir and NiAl, derived from measurements (three are those of functionals that match molecular beams, one of them RPBE), the mean absolute error was 0.41 eV (46% of the mean size) in rev-vdW-DF2, 0.50 (55%) in r²SCAN+rVV10, 0.35 (39%) in optB88-vdW and 0.16 (18%) in RPBE. On average rev-vdW-DF2 put the 7 from the gas 0.56 eV (77%) too low, the 5 splittings on the surface 0.29 eV (31%) too low and the 3 recombinations 0.28 eV (22%) too high. In rev-vdW-DF2, 29 differences between them of over 0.2 eV (0.87 on average) were 58% off, and 86% had the right sign. So rev-vdW-DF2 missed our pass mark (0.2 eV and 25%, with differences under 50% off and 85% right in sign). RPBE met it. Trends between faces are barely tested. No measured case had a halogen, a precursor or a large ligand, or was on Mo or a silicide.", "In all 26 whole reactions that were checked against tabulated enthalpies (of metal halides, carbonyls and RuO₄), all four methods put the way from the gaseous precursor to the film too far uphill, by a mean 1.6 to 1.9 eV a molecule (47% to 57% of the mean size). Their spread doesn't show this error, and how it's shared among the steps is unknown.", "A random 162 steps were searched again on PET-MAD alone, about three times as hard and from another seed. In rev-vdW-DF2 its top was over 0.1 eV lower (about 14% of a typical barrier) in 24, and that much higher in 11. Only 10 of the lower ones were converged saddles that lead to the products, and those were at most 0.5 eV lower.", "As a test of the program alone, VASP made r²SCAN+rVV10 single points on the same structures for 1099 steps of smaller fragments without spin. Its barriers differed from our DFT code's by a mean 0.004 eV (0.6% of their mean size), and by at most 0.03."], "outcome": "The top is a saddle that was converged on DFT's forces, with a negative curvature along its mode. DFT relaxations from its two sides gave the structures before and after it. Those could stop at 0.05 eV/Å, so either may be a shelf and no true minimum.", "top_above_the_reactants_eV": {"rev-vdW-DF2": 0.05, "r²SCAN+rVV10": 0.05, "optB88-vdW": 0.07, "RPBE": 0.08, "range": "0.03 eV, of values near zero (0.02 eV without RPBE)"}, "top_above_the_free_molecule_eV": {"rev-vdW-DF2": -2.24, "r²SCAN+rVV10": -2.69, "optB88-vdW": -2.18, "RPBE": -1.03, "range": "1.66 eV, 82% of their mean size (0.51 eV without RPBE)", "signs": "agree"}, "reaction_energy_eV": {"rev-vdW-DF2": -0.17, "r²SCAN+rVV10": -0.21, "optB88-vdW": -0.14, "RPBE": -0.15, "range": "0.07 eV, 42% of their mean size (0.07 eV without RPBE)", "signs": "agree"}, "rates": {"about": "By transition-state theory, at kT/h over the highest in free energy of the top and the two sides, with no tunnelling, diffusion or count of equivalent paths. Where two fragments meet, a constant is per site, and is to be multiplied by both coverages. The adsorbate's atoms vibrate harmonically on a rigid slab, with imaginary modes and those under 50 cm⁻¹ raised to that, which understates the entropy of what is loosely bound.", "°C": [200, 300, 400], "forward": {"rev-vdW-DF2_zero_point_change_to_the_top_eV": -0.05, "rev-vdW-DF2_prefactor_over_the_top_at_300_°C_per_s": "1.1e+13", "log10_rate_constant_per_s": {"rev-vdW-DF2": [12.9, 13.0, 13.1], "r²SCAN+rVV10": [13.0, 13.1, 13.1], "optB88-vdW": [12.8, 12.9, 13.0], "RPBE": [12.7, 12.8, 12.9], "range": [0.3, 0.3, 0.2], "range_without_RPBE": [0.2, 0.2, 0.1]}}, "backward": {"rev-vdW-DF2_zero_point_change_to_the_top_eV": -0.03, "rev-vdW-DF2_prefactor_over_the_top_at_300_°C_per_s": "1.5e+13", "log10_rate_constant_per_s": {"rev-vdW-DF2": [11.1, 11.5, 11.8], "r²SCAN+rVV10": [10.7, 11.2, 11.6], "optB88-vdW": [11.3, 11.7, 11.9], "RPBE": [11.1, 11.5, 11.8], "range": [0.6, 0.5, 0.3], "range_without_RPBE": [0.6, 0.5, 0.3]}}, "from_the_gas": {"about": "Of an ideal gas that is trapped at every collision, and then either leaves or takes this step, on 15 sites a nm².", "collisions_per_site_and_s_at_10_Pa": [6200.0, 5600.0, 5200.0], "log10_chance_per_collision": {"rev-vdW-DF2": [0.0, 0.0, 0.0], "r²SCAN+rVV10": [0.0, 0.0, 0.0], "optB88-vdW": [0.0, 0.0, 0.0], "RPBE": [0.0, 0.0, 0.0], "range": [0.0, 0.0, 0.0], "range_without_RPBE": [0.0, 0.0, 0.0]}}}, "in_rev-vdW-DF2": {"apart": {"AlH2(iPr-amd)*": "Al to 2 Al and 2 Ni; H to 1 Ni (×2)", "AlH(iPr-amd)*": "Al to 2 Al and 2 Ni; H to 1 Ni", "H*": "H to 1 Al and 2 Ni"}, "along_the_path": {"before": {"eV_against_the_top_on_the_structures_mesh": -0.05, "parting_Al1–H30_Å": 1.9, "bonded": "Al to 2 Al and 2 Ni; H to 1 Ni (×2)"}, "top": {"eV_against_the_top_on_the_structures_mesh": 0.0, "parting_Al1–H30_Å": 2.34, "bonded": "Al to 2 Al and 2 Ni; H to 1 Ni (×2)"}, "after": {"eV_against_the_top_on_the_structures_mesh": -0.13, "parting_Al1–H30_Å": 3.02, "bonded": "Al to 2 Al and 2 Ni; H to 1 Ni; H to 1 Al and 2 Ni"}}, "at_the_top": {"bonds_to_the_slab_Å": {"Al1–Ni(s)": [2.38, 2.4], "Al1–Al(s)": [2.91, 2.92], "H29–Ni(s)": [1.55], "H30–Ni(s)": [1.54]}, "own_bonds_Å": {"Al1–C6": 2.35, "C2–C6": 1.5, "Al1–N7": 1.92, "C6–N7": 1.34, "N7–C8": 1.46, "C8–C10": 1.53, "C8–C14": 1.53, "Al1–N18": 1.93, "C6–N18": 1.34, "N18–C19": 1.46, "C19–C21": 1.53, "C19–C25": 1.53, "Al1–H29": 1.87}, "bader_charge_e": 0.39, "bader_charges_e": {"Al1": 2.08, "C2": 0.02, "C6": 0.97, "N7": -1.37, "C8": 0.39, "C10": 0.02, "C14": 0.02, "N18": -1.37, "C19": 0.37, "C21": 0.02, "C25": 0.02}, "work_function_eV": {"clean": 4.87, "with_it": 3.76}, "d_band_centre_of_the_bonded_atoms_when_clean_eV": -1.54, "largest_move_of_a_slab_atom_Å": 0.24, "wavenumbers_cm-1": "259i 26 27 33 49 56 73 78 89 98 114 158 179 213 218 233 234 246 266 273 287 305 346 376 406 414 431 466 499 540 570 668 790 823 854 863 898 900 913 920 922 1002 1012 1074 1106 1117 1120 1149 1158 1241 1295 1311 1334 1344 1347 1348 1355 1367 1368 1410 1423 1425 1430 1433 1441 1442 1444 1450 1450 1458 1497 1624 1650 2866 2916 2922 2927 2939 2943 2958 2991 2997 3004 3005 3007 3009 3011 3012 3013 3093", "structure_Å": "Al1 0.00 0.00 1.90; C2 -0.64 0.07 5.69; H3 0.32 0.18 6.22; H4 -1.08 -0.89 6.00; H5 -1.30 0.88 5.99; C6 -0.40 0.07 4.21; N7 0.43 -0.79 3.59; C8 1.21 -1.83 4.25; H9 1.17 -1.67 5.34; C10 0.63 -3.21 3.95; H11 -0.42 -3.28 4.26; H12 1.20 -4.00 4.47; H13 0.68 -3.42 2.87; C14 2.68 -1.73 3.82; H15 2.77 -1.91 2.73; H16 3.29 -2.48 4.33; H17 3.09 -0.73 4.03; N18 -0.96 0.89 3.31; C19 -1.95 1.94 3.51; H20 -2.17 2.30 2.48; C21 -1.40 3.16 4.26; H22 -0.47 3.51 3.79; H23 -1.19 2.93 5.32; H24 -2.13 3.98 4.23; C25 -3.28 1.43 4.07; H26 -3.21 1.12 5.12; H27 -4.04 2.22 4.01; H28 -3.65 0.58 3.47; H29 1.50 1.06 1.56; H30 -2.06 -0.87 1.19; Al(s) -1.14 1.77 -0.13; Al(s) 1.28 -1.71 -0.08; Ni(s) 1.25 0.87 0.04; Ni(s) -1.13 -0.82 -0.04"}}, "notes": ["Whatever has over nine atoms other than H is in a wider cell than the rest. Each energy is taken against its own cell's clean slab.", "No barrier was sought between the gas and its adsorbed state."], "run_times": ["a search for a fragment's poses with the learned potential PET-MAD (142 atoms): 1,685 s on 16 vCPUs (AMD EPYC).", "a search for a step's saddles with the learned potential PET-MAD (142 atoms): 819 s on 16 vCPUs (Intel Xeon).", "rev-vdW-DF2 search for a saddle and its ends in our DFT code, with the learned potential PET-MAD choosing the steps, 2 runs (142 atoms): 1,104 to 3,046 s each on 16 vCPUs (Intel Xeon).", "rev-vdW-DF2 relaxation of a slab in our DFT code (112 atoms): 39 s on 16 vCPUs (AMD EPYC).", "rev-vdW-DF2 single point on a slab in our DFT code, with a search for lower electronic states, 3 runs (112 to 142 atoms): 30 to 407 s each on 16 vCPUs (AMD EPYC).", "r²SCAN+rVV10 single point on a slab in our DFT code, with a search for lower electronic states, 2 runs (112 to 142 atoms): 181 to 359 s each on 16 vCPUs (AMD EPYC, Intel Xeon).", "optB88-vdW single point on a slab in our DFT code, with a search for lower electronic states, 2 runs (112 to 142 atoms): 49 to 87 s each on 16 vCPUs (AMD EPYC).", "RPBE single point on a slab in our DFT code, with a search for lower electronic states, 2 runs (112 to 142 atoms): 39 to 111 s each on 16 vCPUs (AMD EPYC).", "searches for saddles and their ends with a learned potential, and not DFT (142 atoms): 26 s on one shared H100.", "rev-vdW-DF2 force constants of an adsorbate by finite differences in our DFT code, 5 runs (142 atoms): 979 to 2,872 s each on 16 vCPUs (AMD EPYC, Intel Xeon)."]}